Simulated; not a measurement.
{"formula": "Sr2Si2Se5", "space_group": "P2_1/c", "property": "point defect", "of": {"defect": "I on Se's site", "site": ["Se", "4e", 0.3311, 0.5086, 0.2872]}, "method": {"name": "DD-RSH-CAM supercell at one k-point, with the atoms held where r²SCAN+rVV10 left them after a search in PBEsol, and corrected for its size", "program": "VASP 6.6.1, with our DFT code for the band gap and the permittivities, and pydefect 0.10.1 for the correction", "known_error": "Seventeen donors' levels were 0.19 eV from measured ones on average, but the six deeper than 0.1 eV were 0.4 off and the worst 1.7."}, "notes": ["Charges from +1 to −1 were calculated, in a supercell of 72 atoms whose images lie 12.0 Å apart. There, at one mean-value k-point, away from Γ, VASP relaxed twelve defect structures with PBEsol, and then, with r²SCAN+rVV10, the best at each charge that the defect held. A relaxation stops, often at its first step in the second functional, once it is predicted to gain under 4 meV more in the first or 8 meV in the second, and that gain is counted. One that runs out of steps may have up to 50 meV left. The size correction (after Kumagai and Oba) uses a static permittivity of 10.3 to 12.6 by axis. Of three sites it is on the one that is lowest at a charge of +1, by 0.53 and 0.62 eV in PBEsol. Its other charges were started only there, and on another site its levels may differ. Of the five sites that Se has, only three were calculated.", "Only the nearest neighbours are listed, so longer bonds may be left out.", "The remaining notes are on the crystal's structure and ground state.", "The gap in r²SCAN+rVV10 is typically 20 to 30% too narrow, by our tests."], "caution": "Some of these results are doubtful; see the notes after them.", "values": {"host_band_gap_eV": 3.26, "stable_charges": null, "transition_levels": [{"charges": "+1/-1", "above_valence_band_eV": null, "below_conduction_band_eV": null}]}, "structure": {"cell": {"a": 8.367, "b": 12.18, "c": 12.033, "beta": 130.97}, "sites": [["Sr", "4e", 0.0165, 0.1614, 0.4681], ["Sr", "4e", 0.4546, 0.6987, 0.521], ["Si", "4e", 0.161, 0.0507, 0.1583], ["Si", "4e", 0.49, 0.0174, 0.6911], ["Se", "4e", 0.0735, 0.2001, 0.2193], ["Se", "4e", 0.0937, 0.0845, 0.9386], ["Se", "4e", 0.2602, 0.5557, 0.9646], ["Se", "4e", 0.3311, 0.5086, 0.2872], ["Se", "4e", 0.4732, 0.7055, 0.7935]], "relaxed_in": "r²SCAN+rVV10", "starting_structure": "a guess, made by putting other elements into another crystal's structure, and relaxing or resizing it with learned potentials"}, "ground_state": {"method": "r²SCAN+rVV10", "program": "our DFT code", "energy_above_hull_meV_per_atom": 0, "magnetic_order": "none"}, "notes_on_the_results": {"notes": ["VASP then ran DD-RSH-CAM on three of the defect's structures and on the perfect cell, with the atoms held. Those are the states that were stable in r²SCAN or might become so, and the hybrid hasn't tested any other charge. The valence-band top is the perfect cell's highest level, moved by r²SCAN's step from its k-point to the true top, and the gap of 3.3 eV is DD-RSH-CAM's by our DFT code. DD-RSH-CAM's share of exact exchange falls from 100% at short range to 16% at long range, which is the inverse of the crystal's electronic permittivity, and is half way between at 0.4 Å.", "The study in r²SCAN has these doubts. At a charge of −1, but for the move of the conduction-band bottom to HSE06's, electrons are bound hardly more deeply than in the perfect crystal, if at all, and may lie on the host. So that charge isn't counted. Whether a charge more negative than +1 is stable isn't known, since that turns on an energy that this method can't give. The hybrid ran only on its structures, so a level beside a charge of −1 isn't settled here either.", "As the Fermi level rises through the gap, the defect's charge seems to go from +1 to −1. (+1/−1) isn't settled, and came out 2.66 eV above the valence-band top and 0.60 eV below the conduction-band bottom. It takes more than one electron at once (negative U), and there the charge 0 lies 0.26 eV higher.", "Counting from the valence-band top, the study from r²SCAN+rVV10's energies, in HSE06's gap of 2.8 eV, has (+1/−1) at 2.33 eV. That puts (+1/−1) 0.52 eV below HSE06's conduction-band bottom. Not all of that study's levels are settled.", "At a charge of +1, it has 4 Sr at 3.20 to 3.66 Å, 1 Si at 3.44 Å and 6 Se at 3.62 to 3.79 Å, where Se had 1 Si at 2.28 Å, 4 Sr at 3.08 to 3.56 Å and 6 Se at 3.54 to 3.82 Å, and one Si atom has moved 1.0 Å away from the defect's site. At a charge of −1, it has 4 Sr at 3.25 to 3.44 Å, 1 Si at 3.52 Å and 7 Se at 3.60 to 3.94 Å, where Se had 1 Si at 2.28 Å, 4 Sr at 3.08 to 3.56 Å and 7 Se at 3.54 to 3.91 Å, and one Si atom has moved 1.3 Å away from the defect's site."]}, "run_times": {"this_property": ["Our DFT code, r²SCAN DFPT permittivity and Born charges with their ground state (36 atoms, 24 k-points, further k-points of its own for the field's response): 3.1 min on 16 vCPUs (Intel Xeon).", "Our DFT code, RPA@r²SCAN dielectric matrix at one q-point with its ground state (36 atoms, 1 k-point, 3,862 empty bands, 100 eV screening cutoff): 6.3 min on 16 vCPUs (Intel Xeon).", "Our DFT code, DD-RSH-CAM single point (36 atoms, 8 k-points): 5.1 min on 32 vCPUs (Intel Xeon).", "Our DFT code, DD-RSH-CAM's screened stand-in single point with band energies (36 atoms, 8 k-points, bands at 6 k-points): 10 min on 32 vCPUs (Intel Xeon).", "Our DFT code, r²SCAN single point (36 atoms, 12 k-points): 27 s on 4 vCPUs (AMD EPYC).", "Our DFT code, r²SCAN single point (36 atoms, 54 k-points): 24 s on 16 vCPUs (AMD EPYC).", "Our DFT code, r²SCAN single point with band energies, 4 runs (36 atoms): from 17 s (12 k-points, bands at 15 k-points) to 50 s (12 k-points, bands at 55 k-points) on 16 vCPUs, summing to 2.3 min.", "Our DFT code, HSE06 single point with band energies (36 atoms, 8 k-points, bands at 6 k-points): 12 min on 32 vCPUs (Intel Xeon).", "Our DFT code, r²SCAN DFPT Γ-point phonons, permittivity and Born charges with their ground state (36 atoms, 24 k-points, further k-points of its own for the field's response): 7.5 min on 16 vCPUs (Intel Xeon).", "pydefect, finite-size charge corrections, 28 runs: 2 to 5 s each on 4 vCPUs, summing to 80 s.", "Its runs, timed or not, include those on the perfect crystal, and the semilocal search for the defect's structures."]}}